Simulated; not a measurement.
{"formula": "KAg2Cl3", "space_group": "Cmcm", "property": "band gap", "method": {"name": "HSE06, without phonons or spin–orbit coupling, but for the values that name the coupling", "program": "dft", "known_error": "In our tests on 80 compounds of Cu or Ag, HSE06 missed the measured gap by 0.35 eV on average, and was usually too narrow."}, "notes": ["Coordinates of k are in the reciprocal axes of the conventional cell."], "structure": {"cell": {"a": 12.824, "b": 8.761, "c": 5.927}, "sites": [["K", "4c", 0, 0.1632, 0.25], ["Ag", "8g", 0.1723, 0.6529, 0.25], ["Cl", "4c", 0, 0.8099, 0.25], ["Cl", "8g", 0.1888, 0.366, 0.25]], "relaxed_in": "r²SCAN+rVV10", "starting_structure": "a calculated one from the Alexandria database"}, "values": {"band_gap_eV": 3.32, "gap_type": "indirect", "valence_top_at": "zone-boundary point k = (0, 0, 0.5)", "conduction_bottom_at": "Γ", "least_direct_gap_eV": 3.58, "least_direct_gap_at": "Γ", "band_gap_with_spin_orbit_eV": 3.3}, "ground_state": {"method": "r²SCAN+rVV10", "program": "dft", "energy_above_hull_meV_per_atom": 84, "band_gap_eV": 2.25, "magnetic_order": "none"}, "notes_on_the_results": {"notes": ["The gap with spin–orbit coupling is HSE06's, less the 0.02 eV that the coupling takes from the gap in r²SCAN on this structure.", "The remaining notes are on the crystal's structure and ground state.", "The crystal's relaxation began in space group Cmc2_1 with 12 atoms in the primitive cell, and ended within 0.03 Å of the higher symmetry of space group Cmcm."]}, "run_times": {"this_property": ["HSE06 single point with band energies (12 atoms, 36 k-points, bands at 2 k-points): 47 s on 16 vCPUs (AMD EPYC).", "r²SCAN single point, 2 runs (12 atoms): 23 s (36 k-points) and 42 s (120 k-points) on 4 vCPUs (Intel Xeon).", "r²SCAN single point with band energies (12 atoms, 36 k-points, bands at 57 k-points): 9 s on 16 vCPUs (AMD EPYC).", "r²SCAN single point with band energies (12 atoms, 36 k-points, bands at 8 k-points): 22 s on 4 vCPUs (Intel Xeon).", "r²SCAN+SOC single point with band energies (12 atoms, 36 k-points, with a search for the band edges over many further k-points): 11 s on 16 vCPUs (AMD EPYC).", "Together these used 24 vCPU-minutes.", "Of these, the runs added for a study of the band edges with spin–orbit coupling (methods run: r²SCAN, r²SCAN+SOC) used 11 vCPU-minutes.", "A calculation may also rest on runs that weren't added for it."]}}